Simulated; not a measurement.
{"formula": "CuHgSeBr", "space_group": "Pmma", "property": "point defect", "of": {"defect": "Mg on Cu's site"}, "method": {"name": "r²SCAN+rVV10 supercell at one k-point, searched from several starting structures in PBEsol, corrected for its size, and set against HSE06's band edges", "program": "VASP 6.6.1, with our DFT code for the band edges and the permittivity, and pydefect 0.10.1 for the correction"}, "notes": ["Charges from +1 to −1 were calculated, in a supercell of 48 atoms whose images lie 9.6 Å apart. There, at one mean-value k-point, away from Γ, VASP relaxed eleven defect structures with PBEsol, and then, with r²SCAN+rVV10, the best at each charge that the defect held. A relaxation stops, often at its first step in the second functional, once it is predicted to gain under 4 meV more in the first or 8 meV in the second, and that gain is counted. One that runs out of steps may have up to 50 meV left. The size correction (after Kumagai and Oba) uses a static permittivity of 9.1 to 13.5 by axis.", "This Mg has its usual valence at a charge of +1, so at −1 the last electrons may be trapped on the host's atoms beside it, or lie in its own 3s shell. Only the nearest neighbours are listed, so longer bonds may be left out.", "The remaining notes are on the crystal's structure and ground state.", "r²SCAN binds monovalent Cu in halides too weakly against divalent Cu and the metal, by 0.3 to 0.5 eV for each Cu atom in our tests against measurement. So it makes the real CuCl, CuBr and CuI unstable, and halides with less Cu too stable.", "r²SCAN+rVV10 puts Cu's and Ag's filled d levels too high, so such a compound's gap is typically 0.6 to 1.1 eV too narrow, and can close."], "caution": "Some of these results are doubtful; see the notes after them.", "values": {"host_band_gap_eV": 1.82, "stable_charges": [1, -1], "transition_levels": [{"charges": "+1/-1", "above_valence_band_eV": 1.5, "below_conduction_band_eV": 0.32}], "formation_energy_with_fermi_level_at_valence_band_top_eV": {"+1": 0.57, "0": 2.26, "-1": 3.57}, "formation_energy_with_fermi_level_in_mid_gap_eV": 1.48, "growth_for_these_energies": {"chemical_potentials_from_elements_at_0_K_eV": {"Mg": -3.76, "Cu": -0.03}, "in_equilibrium_with": ["the phases into which the crystal would decompose, in its place", "solid Cu₃Br₄ from OQMD", "solid HgBr from the Materials Project", "solid Cu₃Se₂ from the Materials Project", "solid Hg₃Se₂Br₂ from the Materials Project", "solid MgBr₂ from the Materials Project"]}, "capture_of_a_carrier": {"charge_before": -1, "captures": "hole", "zero_phonon_line_eV": 1.31, "relaxation_energy_eV": 0.29, "mean_phonon_energy_meV": 15, "huang_rhys_factor": 19.5, "classical_barrier_to_nonradiative_capture_eV": 0.91, "emission_peak_if_radiative_eV": 1.03, "emission_width_at_300_K_eV": 0.29}}, "structure": {"cell": {"a": 9.883, "b": 4.264, "c": 9.631}, "sites": [["Cu", "4i", 0.1109, 0, 0.279], ["Hg", "2b", 0, 0.5, 0], ["Hg", "2f", 0.25, 0.5, 0.7152], ["Se", "4j", -0.004, 0.5, 0.7399], ["Br", "2e", 0.25, 0, 0.0486], ["Br", "2e", 0.25, 0, 0.4878]], "relaxed_in": "r²SCAN+rVV10", "starting_structure": "a measured one from the Crystallography Open Database"}, "ground_state": {"method": "r²SCAN+rVV10", "program": "our DFT code", "energy_above_hull_meV_per_atom": 23, "magnetic_order": "none"}, "notes_on_the_results": {"notes": ["Aligned by the mean electrostatic potential, HSE06's valence-band top lies 0.74 eV below r²SCAN+rVV10's, and its conduction-band bottom 0.21 eV above r²SCAN+rVV10's, whose gap is 0.86 eV with the supercell's settings. These values leave out spin–orbit coupling, which hardly changes the ground state's gap. Unless it is said below, a deep level stays put while those edges move, so its depth changes by that edge's shift.", "The level (+1/−1) takes more than one electron at once (negative U), and there the charge 0 lies 0.18 eV higher.", "At a charge of +1, it has 2 Br at 2.47 to 2.55 Å and 2 Se at 2.54 Å, where Cu had 2 Se at 2.39 Å, 2 Br at 2.44 to 2.61 Å and 1 Cu at 2.75 Å (of which 1 Cu is now 3.02 Å away). At a charge of −1, it has 2 Br at 2.52 to 2.56 Å, 2 Se at 2.57 Å and 1 Cu at 2.95 Å, where Cu had 2 Se at 2.39 Å, 2 Br at 2.44 to 2.61 Å and 1 Cu at 2.75 Å, and lies 0.4 Å off the site, and 2 Hg atoms have moved 0.8 to 0.9 Å off their sites.", "By these energies the crystal can't form from Br₂ at 1000 K and 1 bar (−1.08 eV for Br), so, of the growths that its competing phases allow, the one that needs the least of that gas is taken, whether or not it is the best. These energies put the crystal 23 meV per atom above its competing phases of other formulas, which is within the functional's error, so it is taken as level with them, which narrows the chemical potentials' range or fixes them.", "At a charge of −1 the defect can capture a hole from the valence-band top, which frees 1.31 eV. The atoms then move, by 5.0 amu^½ Å in mass-weighted distance, and give 0.29 eV to phonons, so the emission peaks at 1.03 eV. Of that relaxation, 0.08 eV is the correction for the cell's size, mostly for the ions' polarisation beyond it. The motion and its forces are only those within the cell. By the forces that set off that motion, the phonons' mean energy is 15 meV, and so the Huang–Rhys factor is 19. That makes the band 0.15 eV wide at half its height in the cold, and 0.29 eV at 300 K. The two states' parabolas cross 0.91 eV up, which is the classical barrier to capture without light. Any error in HSE06's gap passes into these energies. This capture is at the level (0/−1), 1.31 eV above the valence-band top and 0.50 eV below the conduction-band bottom. That isn't among the levels above, since the state at a charge of 0 misses being stable by 0.18 eV where it comes nearest. In that state, with one unpaired electron and 60% of the atoms' spin on two Hg and four Se, it has 2 Br at 2.51 to 2.54 Å, 2 Se at 2.56 Å and 1 Cu at 3.00 Å, where Cu had 2 Se at 2.39 Å, 2 Br at 2.44 to 2.61 Å and 1 Cu at 2.75 Å, and lies 0.3 Å off the site, and 2 Hg atoms have moved 0.7 Å off their sites. Stiff modes rule the phonons' mean energy, so the Huang–Rhys factor is a lower bound. In our tests in GaN, this method's emission peaks were 0.15 to 0.9 eV too low."], "on_the_method": {"known_error": "Twenty donors' levels were 0.15 eV from measured ones on average, but the seven deeper than 0.1 eV were 0.4 off and the worst 1.4; formation energies were 0.5 eV off for Schottky and Frenkel pairs, nearly all in halides, and a like calculation of neutral oxygen vacancies was 0.8 eV off."}}, "run_times": {"this_property": ["Our DFT code, r²SCAN single point, 2 runs (16 atoms): 16 s (24 k-points) and 31 s (108 k-points) on 4 vCPUs (AMD EPYC).", "Our DFT code, r²SCAN single point with band energies (16 atoms, 72 k-points, bands at 81 k-points): 34 s on 16 vCPUs (AMD EPYC).", "Our DFT code, r²SCAN single point with band energies (16 atoms, 72 k-points, bands at 4 k-points): 26 s on 4 vCPUs (AMD EPYC).", "Our DFT code, HSE06 single point with band energies (16 atoms, 63 k-points, bands at 2 k-points): 2.1 min on 32 vCPUs (AMD EPYC).", "Our DFT code, r²SCAN single point with band energies (16 atoms, 63 k-points, bands at 4 k-points): 15 s on 4 vCPUs (AMD EPYC).", "Our DFT code, r²SCAN DFPT Γ-point phonons, permittivity and Born charges with their ground state (16 atoms, 72 k-points, further k-points of its own for the field's response): 3.1 min on 16 vCPUs (AMD EPYC).", "pydefect, finite-size charge corrections, 11 runs: 2 s each on 4 vCPUs (AMD EPYC), summing to 22 s.", "Its runs, timed or not, include those on the perfect crystal, and any on an element, but not those behind its hull of competing phases."]}}